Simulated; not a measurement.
{"formula": "MgZnSe2", "space_group": "Pmn2_1", "property": "Seebeck coefficient against doping and temperature", "of": {"carriers": "holes"}, "method": {"name": "Boltzmann equation at a constant relaxation time, on HSE06's bands with spin–orbit coupling, as our own script fitted them to its levels and r²SCAN's", "program": "The DFT code and BoltzTraP2 26.3.1", "known_error": "In our only tests with gaps over 1 eV in r²SCAN, on three oxides and TiCoSb, whose gaps reach 2.2 eV, it fell short of all 14 measured coefficients, typically by a third. Our checks add no k-points between the lines that a note describes, so a value can occasionally be off by several times what they show, above all where many bands cross near an edge, as in a supercell."}, "notes": ["Each mass is that of one parabolic band with as many holes and the same conductivity or Seebeck coefficient.", "The values without an axis are for grains of all orientations side by side.", "While one sign of carrier conducts, the coefficient depends on how the relaxation time changes with energy, and not on its length. The second set of values has scattering in proportion to the density of states, which in doped crystals missed measurements by more, nearly always falling short, and sometimes had the wrong sign.", "Doping only moves the Fermi level in the static crystal's bands, which is crude at 10²¹ per cm³. Phonon drag and polarons are left out, and whether the crystal can be so doped or so heated isn't calculated.", "The remaining notes are on the crystal's structure and ground state.", "The gap in r²SCAN+rVV10 is typically 20 to 30% too narrow, by our tests."], "caution": "Some of these results are doubtful; see the notes after them.", "values": {"net_doping_per_cm3": [1e+18, 1e+19, 1e+20, 1e+21], "seebeck_coefficient_microvolt_per_K": {"300 K": [531, 337, 166, 48], "600 K": [640, 443, 252, 96], "900 K": [701, 503, 309, 139]}, "seebeck_coefficient_with_scattering_by_density_of_states_microvolt_per_K": {"300 K": [437, 247, 103, 24], "600 K": [561, 365, 183, 51], "900 K": [627, 429, 238, 80]}, "seebeck_coefficient_by_axis_microvolt_per_K": {"a": {"300 K": [517, 324, 161, 43], "600 K": [634, 436, 247, 89], "900 K": [695, 497, 302, 133]}, "b": {"300 K": [554, 357, 171, 52], "600 K": [646, 448, 255, 100], "900 K": [706, 508, 313, 144]}, "c": {"300 K": [538, 343, 168, 54], "600 K": [646, 448, 257, 103], "900 K": [707, 509, 314, 142]}}, "conductivity_over_relaxation_time_1e18_per_ohm_m_s": {"300 K": [0.031, 0.31, 2.9, 24], "600 K": [0.028, 0.28, 2.7, 23], "900 K": [0.025, 0.25, 2.5, 22]}, "conductivity_over_relaxation_time_by_axis_1e18_per_ohm_m_s": {"a": {"300 K": [0.046, 0.45, 4.0, 32], "600 K": [0.038, 0.38, 3.6, 30], "900 K": [0.034, 0.33, 3.3, 28]}, "b": {"300 K": [0.019, 0.19, 2.0, 17], "600 K": [0.019, 0.19, 1.9, 16], "900 K": [0.018, 0.18, 1.7, 16]}, "c": {"300 K": [0.029, 0.29, 2.8, 24], "600 K": [0.027, 0.27, 2.6, 24], "900 K": [0.025, 0.25, 2.5, 23]}}, "fermi_level_below_the_valence_band_top_eV": {"300 K": [-0.09, -0.02, 0.05, 0.22], "600 K": [-0.24, -0.12, 0.01, 0.21], "900 K": [-0.42, -0.24, -0.06, 0.18]}, "conductivity_mass_in_electron_masses": {"300 K": [0.9, 0.91, 0.96, 1.2], "600 K": [1.0, 1.0, 1.0, 1.2], "900 K": [1.1, 1.1, 1.1, 1.3]}, "seebeck_mass_in_electron_masses": {"300 K": [1.3, 1.4, 1.5, 1.6], "600 K": [1.6, 1.6, 1.6, 1.7], "900 K": [1.7, 1.7, 1.7, 1.8]}, "highest_power_factor_over_relaxation_time_1e10_W_per_m_K2_s": {"300 K": 8.7, "600 K": 23, "900 K": 43}, "doping_at_that_power_factor_per_cm3": {"300 K": 2e+20, "600 K": 5e+20, "900 K": 1e+21}, "seebeck_coefficient_at_that_power_factor_microvolt_per_K": {"300 K": 117, "600 K": 140, "900 K": 139}, "gap_of_these_bands_eV": 2.87}, "structure": {"cell": {"a": 4.08, "b": 8.203, "c": 5.783}, "sites": [["Mg", "2a", 0, 0.1315, 0], ["Zn", "2a", 0, 0.6188, 0.004], ["Se", "2a", 0, 0.3832, 0.264], ["Se", "2a", 0, 0.8679, 0.2374]], "relaxed_in": "r²SCAN+rVV10", "starting_structure": "a calculated one from the Alexandria database"}, "ground_state": {"method": "r²SCAN+rVV10", "program": "dft", "energy_above_hull_meV_per_atom": 25, "magnetic_order": "none"}, "notes_on_the_results": {"notes": ["The bands are r²SCAN's, corrected by a fit to HSE06's own levels at 50 k-points. Near the edges the fit misses a point that is left out of it by about 2 meV, on average.", "The bands have a gap of 2.87 eV, against a gap of 2.43 eV in r²SCAN with spin–orbit coupling.", "Within 0.3 eV of their top, the valence bands have maxima at Γ (one valley) and at Γ (one valley, 0.03 eV lower).", "The sums count the calculated bands' states within 1.2 eV of the band edges, with BoltzTraP2's limit on the Fermi function's argument (fd._FD_XMAX) set to 60. For the second set, our script finds the mean squared velocity at each energy in bins of 0.005 meV, on up to eight randomly shifted k-meshes.", "BoltzTraP2 interpolated the bands from 477 k-points that symmetry leaves distinct, and misses further points near the edges by about 1 meV. The crystal's lattice planes lie up to 8.2 Å apart, so each k-point near a band edge was put on a line of 12 across the zone, at right angles to those planes. As a check, the sums were repeated with lines of half as many, and with a Fourier series that is smoother from one line to the next, each time with other random shifts. That changes the given tables of Seebeck coefficients and conductivities by 2% or less, with a coefficient's size taken as at least 86 μV/K and at most 500.", "The highest power factor is sought among the dopings of 10¹⁷ to 10²¹ per cm³ that give the coefficient the carriers' own sign, and leave the Fermi level within 0.5 eV of the gap. At 900 K it is still rising at one of those limits."]}, "run_times": {"this_property": ["r²SCAN single point, 2 runs (8 atoms): 10 s (48 k-points) and 13 s (210 k-points) on 4 vCPUs.", "r²SCAN single point with band energies, 2 runs (8 atoms, 48 k-points): 6 s (bands at 4 k-points) and 13 s (bands at 87 k-points) on 4 vCPUs (AMD EPYC).", "r²SCAN+SOC single point with band energies, 6 runs (8 atoms, 48 k-points): from 26 s (bands at 48 k-points) to 60 s (bands at 93 k-points) on 16 vCPUs, summing to 4.2 min.", "r²SCAN+SOC single point with band energies, 2 runs (8 atoms, 48 k-points): 27 s (bands at 4 k-points) and 34 s (bands at 9 k-points) on 4 vCPUs (AMD EPYC).", "Gaussian-process model of a hybrid's correction to the bands, 3 runs: 1 to 2 s each on 4 vCPUs (AMD EPYC), summing to 4 s.", "HSE06+SOC single point with band energies, 2 runs (8 atoms, 16 k-points, light settings): 3.2 min (bands at 23 k-points) and 3.2 min (bands at 18 k-points) on 16 vCPUs (AMD EPYC).", "BoltzTraP2, band interpolation and Boltzmann transport, 3 runs (8 atoms, 16 bands): from 30 s to 40 s (both of those: 477 irreducible k-points) on 4 vCPUs (AMD EPYC), summing to 1.8 min.", "BoltzTraP2, band interpolation and search for valleys (8 atoms, 16 bands, 204 irreducible k-points): 10 s on 4 vCPUs (AMD EPYC).", "Together these used 3.1 vCPU-hours."]}}